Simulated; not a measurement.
{"formula": "Ta2Ni3S8", "space_group": "Pbam", "property": "point defect", "of": {"defect": "interstitial Ta"}, "method": {"name": "HSE06 supercell at one k-point, with the atoms held where r²SCAN left them after a search in PBEsol, and corrected for its size", "program": "VASP 6.6.1, with our DFT code for the band gap and the permittivities, and pydefect 0.10.1 for the correction"}, "notes": ["Charges from +5 to −1 were calculated, in a supercell of 78 atoms whose images lie 10.0 Å apart. There, at one mean-value k-point, away from Γ, VASP relaxed 24 defect structures with PBEsol, and then, with r²SCAN, the best at each charge that the defect held. A relaxation stops, often at its first step in the second functional, once it is predicted to gain under 4 meV more in the first or 8 meV in the second, and that gain is counted. One that runs out of steps may have up to 50 meV left. The size correction (after Kumagai and Oba) uses a static permittivity of 12.1 to 17.7 by axis.", "Each charge's spin was chosen at a k-point that splits degenerate levels, and in PBEsol unless another came close there, so a higher one may be the true one. Only its likeliest places were calculated, so a lower one may have been missed. Only the nearest neighbours are listed, so longer bonds may be left out."], "caution": "Some of these results are doubtful; see the notes after them.", "structure": {"cell": {"a": 10.36, "b": 14.264, "c": 3.327}, "sites": [["Ni", "2a", 0, 0, 0], ["Ni", "4g", 0.1484, 0.2681, 0], ["Ta", "4h", 0.1888, 0.8742, 0.5], ["S", "4g", 0.015, 0.8455, 0], ["S", "4g", 0.2122, -0.0002, 0], ["S", "4h", 0.0788, 0.3604, 0.5], ["S", "4h", 0.2321, 0.7086, 0.5]], "relaxed_in": "r²SCAN", "starting_structure": "a measured one from the Crystallography Open Database"}, "values": {"host_band_gap_eV": 1.09, "stable_charges": [3, 2, 1, 0], "further_charges_may_be_stable": true, "transition_levels": [{"charges": "+3/+2", "above_valence_band_eV": 0.29, "below_conduction_band_eV": 0.8}, {"charges": "+2/+1", "above_valence_band_eV": null, "below_conduction_band_eV": null}, {"charges": "+1/0", "above_valence_band_eV": null, "below_conduction_band_eV": null}]}, "ground_state": {"method": "r²SCAN", "program": "our DFT code", "energy_above_hull_meV_per_atom": 0, "magnetic_order": "none"}, "notes_on_the_results": {"notes": ["VASP then ran HSE06 on eight of the defect's structures and on the perfect cell, with the atoms held. Those are the states that were stable in r²SCAN or might become so, with any other spin that lay lowest in PBEsol but that neither of the two could hold, and the hybrid hasn't tested any other charge. The valence-band top is the perfect cell's highest level, moved by r²SCAN's step from its k-point to the true top, and the gap of 1.1 eV is HSE06's by our DFT code. These values leave out spin–orbit coupling, which hardly changes the ground state's gap.", "A carrier that is widely spread in r²SCAN isn't shown to be localised in the hybrid. In so small a cell its exchange with itself and the size correction then make its level too deep, so that isn't settled.", "As the Fermi level rises through the gap, the defect's charge goes from +3 to +2, then +1, then 0. (+3/+2) lies 0.29 eV above the valence-band top and 0.80 eV below the conduction-band bottom. (+2/+1) isn't settled, and came out 0.77 eV above the valence-band top and 0.32 eV below the conduction-band bottom. (+1/0) isn't settled: at a charge of 0, a further electron may well be held like the one before it, but this method can't show by how much. It isn't known whether the defect can turn negative.", "Counting from the valence-band top, the study from r²SCAN's energies, in the same gap, has (+3/+2) at 0.41 eV; (+2/+1) at 0.75 eV; (+1/0) not settled.", "At a charge of +3, with two unpaired electrons and 60% of the atoms' spin on one Ta and one Ni, it has 5 S at 2.41 to 2.46 Å. At a charge of +2, with three unpaired electrons and 47% of the atoms' spin on one Ta and one Ni, it has 5 S at 2.42 to 2.45 Å and 1 Ni at 2.94 Å. At a charge of +1, with two unpaired electrons and 59% of the atoms' spin on three Ni, it has 5 S at 2.37 to 2.47 Å.", "At a charge of +1, HSE06 leaves a force of 1.0 eV/Å, net of any in the perfect cell, on an atom, so that state might gain up to some tenths of an eV by relaxing.", "Where Ta has a partly filled d or f shell, its levels are less sure, since its structures and spins come from semilocal functionals, and a hybrid too can misplace such a shell. This method has missed carriers that trap themselves on low-spin Co in its oxides, so it may miss one on Ni here, and a level near a band edge may in truth be deeper. That near the valence-band top, and at so high a charge, (+3/+2) may not lie in the gap at all, given the error of the correction for the cell's size.", "These further numbers aren't settled. By HSE06's own states, at +5, +4, +3, +2, +1, 0 and −1, (+1/0) lies 0.23 eV inside the conduction band. The energy of so spread an electron depends on the cell. At its one k-point, the perfect crystal's lowest empty level lies 0.39 eV above the conduction-band bottom, and the electron gains up to 0.09 eV by exchange with itself.", "In r²SCAN another spin lay about as low at a charge of +1. The hybrid may not have been run with that spin, so such a charge may be more stable than it seems here.", "The remaining notes are on the crystal's structure and ground state.", "At its size, the gap in r²SCAN is typically 20 to 40% too narrow, by our tests, and can be under half the real one."], "on_the_method": {"known_error": "This sort of defect wasn't checked systematically, but donors' levels deeper than 0.1 eV were 0.3 eV from measured ones on average, and anion vacancies' 0.5 eV."}}, "run_times": {"this_property": ["Our DFT code, HSE06 single point with band energies (26 atoms, 32 k-points, bands at 6 k-points): 5.5 min on 32 vCPUs (AMD EPYC).", "Our DFT code, HSE06 single point (26 atoms, 32 k-points): 3.2 min on 32 vCPUs (AMD EPYC).", "Our DFT code, r²SCAN single point with band energies (26 atoms, 40 k-points, bands at 4 k-points): 34 s on 4 vCPUs (AMD EPYC).", "Our DFT code, r²SCAN DFPT Γ-point phonons, permittivity and Born charges with their ground state (26 atoms, 60 k-points, 144-point k-mesh for the density and further k-points of its own for the field's response): 17 s on one H100 GPU.", "pydefect, finite-size charge corrections, 34 runs: 2 to 3 s each on 4 vCPUs, summing to 88 s.", "Its runs, timed or not, include those on the perfect crystal, and the semilocal search for the defect's structures."]}}